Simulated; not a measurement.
{"material": "YGe on F-terminated diamond(111)", "family": "contacts to diamond", "design": {"semiconductor": "diamond", "face": "(111)", "contact": "YGe", "termination": "F"}, "name": "YGe on F-terminated diamond(111)", "semiconductor": "diamond", "semiconductor_face": "(111)", "contact": "YGe", "contact_structure": "CrB type", "contact_space_group": "Cmcm", "spin": "none, so any magnetic order is left out", "terminating_element": "F", "segregated_element": null, "method": "Periodic cells of alternating semiconductor and contact, each with two interfaces and its own orientation of the contact, which takes the strain. The learned potential PET-MAD chose each cell's endings and arrangement. Our DFT code then relaxed all but the semiconductor's middle in r²SCAN (PAW, 480 eV). A barrier joins r²SCAN's Fermi level to the bulk's HSE06 band edges through the electrostatic potential in that middle, with spin–orbit coupling in the valence edge. It and the interface energy are means of the cell's two interfaces. The interface energy is against the bulk semiconductor and the strained contact, whose strain energy is the learned potential's, at the chemical potentials given, which are in the middle of any range that is left free, and against the pure element for any added atoms. That with no reservoir has each cell at the potentials that favour it least, of those that the two crystals allow. A relaxation has settled once its forces are under 0.12 eV/Å and the next step promises under 0.03 eV, or once they are under 0.35 eV/Å and two steps have gained under 0.03 eV.", "check_against_measurements": {"summary": "This method failed its comparison with measurements on such contacts. Against published hole barriers of 38 contacts on bare or terminated diamond, it was 0.62 eV off (root mean square), and 0.31 eV too high on average. The difference between two contacts or terminations was 0.66 eV off, which ties with the 0.67 eV of predicting none. Compounds and interface energies are unchecked. That comparison came before terminated faces were made to keep their order, and a rerun of most of those cases was no better. The calculated gap is 5.30 eV, against a measured 5.47 (as quoted by Baumann and Nemanich, Journal of Applied Physics 83, 2072, 1998). So these values are this method's, and aren't known to be a real contact's.", "properties": {}}, "notes": ["the interface energy includes the added atoms' binding, against their own gas or crystal, so it can be negative", "every interface is clean and at 0 K; the search lets the outer 3 to 4 Å of each crystal mix, which for a reactive metal can take up most or all of the contact, as that may be only 11 Å thick", "the search is short and can miss the lowest arrangement, and the barriers have no image lowering or band bending", "the k-mesh is shifted to leave out the zone's centre, so states at a band's very edge aren't sampled; a negative barrier means that the Fermi level lies in the band, and its size is rough", "VASP supplied the band edges' small steps from the k-mesh to the true extrema, and the spin–orbit shift", "each face has one terminating atom for each of its outer atoms, and the search favoured arrangements that keep that layer on it under the contact"], "caution": "Some of these results are doubtful; see the notes after them.", "electron_barrier_eV": 0.93, "hole_barrier_eV": 4.37, "hse06_band_gap_eV": 5.3, "interface_energy_J_per_m2": -5.91, "interface_energy_with_no_reservoir_J_per_m2": -5.62, "values_are": "means over the cells", "cells_without_a_result": 0, "barrier_standard_error_eV": 0.68, "barrier_standard_error_is": "from these cells' scatter", "chemical_potentials_against_the_elements_eV": {"C": 0.0, "Y": -1.0, "Ge": -1.0}, "cells": [{"contact_face": "(010)", "contact_strains_percent": [1.7, -4.5], "area_angstrom2": 32.9, "formula": "C108F12Ge12Y12", "electron_barrier_eV": 0.25, "hole_barrier_eV": 5.05, "interface_energy_J_per_m2": -4.79, "k_mesh": [6, 4, 1], "largest_force_eV_per_angstrom": 0.274, "relaxation_settled": false, "thickest_mixed_layer_angstrom": 0.0, "contact_atoms": 24, "contact_atoms_over_3.6_angstrom_from_the_semiconductors": 24, "structure_from_the_learned_potential": {"lattice_angstrom": [[0.0, 4.361, 0.0], [-7.553, 0.0, 0.0], [-1.938, 2.122, 38.018]], "species": ["Y", "Y", "Ge", "Ge", "Ge", "Ge", "Y", "Y", "F", "F", "F", "F", "F", "F", "C", "C", "C", "C", "C", "C", "C", "C", "C", "C", "C", "C", "C", "C", "C", "C", "C", "C", "C", "C", "C", "C", "C", "C", "C", "C", "C", "C", "C", "C", "C", "C", "C", "C", "C", "C", "C", "C", "C", "C", "C", "C", "C", "C", "C", "C", "C", "C", "C", "C", "C", "C", "C", "C", "C", "C", "C", "C", "C", "C", "C", "C", "C", "C", "C", "C", "C", "C", "C", "C", "C", "C", "C", "C", "C", "C", "C", "C", "C", "C", "C", "C", "C", "C", "C", "C", "C", "C", "C", "C", "C", "C", "C", "C", "C", "C", "C", "C", "C", "C", "C", "C", "C", "C", "C", "C", "C", "C", "F", "F", "F", "F", "F", "F", "Y", "Y", "Ge", "Ge", "Ge", "Ge", "Y", "Y", "Y", "Y", "Ge", "Ge", "Ge", "Ge", "Y", "Y"], "cartesian_positions_angstrom": [[-4.992, 1.845, -15.1], [-1.216, 1.847, -15.098], [-6.883, 4.029, -14.526], [-3.105, 4.029, -14.526], [-4.993, 4.022, -12.753], [-1.216, 4.023, -12.75], [-3.111, 1.835, -11.986], [-6.88, 1.84, -11.984], [-2.509, 2.928, -9.864], [-3.774, 0.716, -9.858], [-0.002, 2.918, -9.862], [-6.284, 0.703, -9.861], [-5.041, 2.891, -9.853], [-1.257, 0.741, -9.854], [0.0, 2.906, -8.435], [-2.519, 2.909, -8.437], [-5.038, 2.902, -8.44], [-1.258, 0.73, -8.442], [-3.777, 0.727, -8.435], [-6.297, 0.727, -8.434], [-1.259, 3.635, -7.967], [-3.78, 3.633, -7.967], [-0.001, 1.453, -7.965], [-6.295, 3.633, -7.964], [-2.519, 1.454, -7.968], [-5.037, 1.452, -7.963], [-1.257, 3.633, -6.414], [-3.777, 3.631, -6.411], [0.001, 1.453, -6.412], [-6.295, 3.629, -6.408], [-2.516, 1.45, -6.411], [-5.032, 1.448, -6.409], [-1.256, 2.181, -5.901], [-2.515, -0.006, -5.903], [-5.036, -0.004, -5.903], [-6.292, 2.174, -5.902], [0.0, 4.359, -5.903], [-3.774, 2.178, -5.901], [-2.515, -0.001, -4.36], [-6.293, 2.179, -4.358], [-1.259, 2.178, -4.359], [-7.552, -0.001, -4.357], [-5.031, 4.36, -4.358], [-3.771, 2.179, -4.359], [-3.771, 0.726, -3.85], [-5.031, 2.904, -3.853], [-1.258, 0.727, -3.85], [-2.515, 2.907, -3.85], [-6.291, 0.724, -3.85], [-7.554, 2.905, -3.851], [-3.777, 0.727, -2.313], [-5.036, 2.907, -2.313], [-1.259, 0.727, -2.313], [-2.518, 2.907, -2.313], [-6.294, 0.727, -2.313], [-7.553, 2.907, -2.313], [-2.518, 1.454, -1.799], [-3.777, 3.634, -1.799], [0.0, 1.454, -1.799], [-1.259, 3.634, -1.799], [-5.036, 1.454, -1.799], [-6.294, 3.634, -1.799], [-2.518, 1.454, -0.257], [-3.777, 3.634, -0.257], [0.0, 1.454, -0.257], [-1.259, 3.634, -0.257], [-5.036, 1.454, -0.257], [-6.294, 3.634, -0.257], [-1.259, 2.18, 0.257], [-2.518, 4.361, 0.257], [-6.294, 2.18, 0.257], [0.0, 4.361, 0.257], [-3.777, 2.18, 0.257], [-5.036, 4.361, 0.257], [-1.259, 2.18, 1.799], [-2.518, 4.361, 1.799], [-6.294, 2.18, 1.799], [0.0, 4.361, 1.799], [-3.777, 2.18, 1.799], [-5.036, 4.361, 1.799], [0.0, 2.907, 2.313], [-1.259, 0.727, 2.313], [-5.036, 2.907, 2.313], [-6.294, 0.727, 2.313], [-2.518, 2.907, 2.313], [-3.777, 0.727, 2.313], [0.003, 2.91, 3.846], [-1.256, 0.724, 3.851], [-5.031, 2.907, 3.851], [-6.292, 0.728, 3.855], [-2.516, 2.907, 3.852], [-3.772, 0.725, 3.851], [-0.0, 1.459, 4.362], [-6.293, 3.631, 4.364], [-2.514, 1.453, 4.361], [-1.256, 3.632, 4.363], [-3.774, 3.633, 4.364], [-5.029, 1.454, 4.363], [-7.555, 1.453, 5.909], [-1.257, 3.637, 5.909], [-3.78, 3.635, 5.908], [-6.293, 3.634, 5.91], [-2.513, 1.453, 5.906], [-5.037, 1.456, 5.906], [-7.55, 4.36, 6.417], [-2.52, -0.002, 6.414], [-1.259, 2.184, 6.42], [-3.773, 2.179, 6.417], [-6.295, 2.179, 6.417], [-5.036, 0.005, 6.418], [-2.514, 0.005, 7.968], [-3.776, 2.184, 7.975], [-5.032, 0.005, 7.971], [-7.556, 0.006, 7.969], [-1.258, 2.183, 7.971], [-6.292, 2.186, 7.973], [-2.514, 2.914, 8.439], [-1.257, 0.731, 8.45], [-7.552, 2.914, 8.438], [-3.771, 0.729, 8.446], [-5.033, 2.916, 8.455], [-6.296, 0.728, 8.444], [-1.252, 0.705, 9.863], [-7.556, 2.9, 9.866], [-5.031, 2.923, 9.868], [-2.506, 2.89, 9.867], [-6.29, 0.74, 9.873], [-3.768, 0.734, 9.872], [-6.924, 3.975, 11.998], [-3.15, 3.974, 11.998], [-1.26, 1.794, 12.762], [-5.036, 1.796, 12.762], [-6.924, 1.794, 14.539], [-3.147, 1.794, 14.54], [-1.258, 3.972, 15.114], [-5.035, 3.975, 15.114], [-3.15, 1.791, 17.514], [-6.927, 1.791, 17.514], [-5.039, 3.972, 18.108], [-1.263, 3.972, 18.108], [-3.152, 3.971, 19.923], [-6.928, 3.97, 19.922], [-5.039, 1.789, 20.518], [-1.263, 1.789, 20.518]]}, "structure_relaxed_in_r2scan": {"lattice_angstrom": [[0.0, 4.361, 0.0], [-7.553, 0.0, 0.0], [-1.921, 2.163, 39.2]], "species": ["Y", "Y", "Ge", "Ge", "Ge", "Ge", "Y", "Y", "F", "F", "F", "F", "F", "F", "C", "C", "C", "C", "C", "C", "C", "C", "C", "C", "C", "C", "C", "C", "C", "C", "C", "C", "C", "C", "C", "C", "C", "C", "C", "C", "C", "C", "C", "C", "C", "C", "C", "C", "C", "C", "C", "C", "C", "C", "C", "C", "C", "C", "C", "C", "C", "C", "C", "C", "C", "C", "C", "C", "C", "C", "C", "C", "C", "C", "C", "C", "C", "C", "C", "C", "C", "C", "C", "C", "C", "C", "C", "C", "C", "C", "C", "C", "C", "C", "C", "C", "C", "C", "C", "C", "C", "C", "C", "C", "C", "C", "C", "C", "C", "C", "C", "C", "C", "C", "C", "C", "C", "C", "C", "C", "C", "C", "F", "F", "F", "F", "F", "F", "Y", "Y", "Ge", "Ge", "Ge", "Ge", "Y", "Y", "Y", "Y", "Ge", "Ge", "Ge", "Ge", "Y", "Y"], "cartesian_positions_angstrom": [[-5.001, 1.827, -15.778], [-1.224, 1.828, -15.778], [-6.889, 4.008, -15.202], [-3.112, 4.008, -15.203], [-5.001, 4.008, -13.353], [-1.224, 4.008, -13.353], [-3.113, 1.826, -12.886], [-6.889, 1.828, -12.886], [-2.514, 2.896, -9.846], [-3.777, 0.712, -9.844], [-0.005, 2.896, -9.841], [-6.295, 0.713, -9.846], [-5.035, 2.909, -9.836], [-1.258, 0.722, -9.843], [-0.004, 2.902, -8.463], [-2.515, 2.905, -8.465], [-5.037, 2.902, -8.465], [-1.259, 0.727, -8.466], [-3.78, 0.717, -8.464], [-6.292, 0.721, -8.467], [-1.258, 3.635, -7.968], [-3.778, 3.624, -7.968], [0.003, 1.448, -7.969], [-6.296, 3.628, -7.973], [-2.522, 1.45, -7.971], [-5.036, 1.451, -7.967], [-1.26, 3.634, -6.421], [-3.779, 3.636, -6.42], [-0.001, 1.452, -6.422], [-6.296, 3.636, -6.424], [-2.52, 1.451, -6.424], [-5.037, 1.45, -6.419], [-1.261, 2.18, -5.91], [-2.518, -0.002, -5.909], [-5.038, -0.001, -5.907], [-6.296, 2.182, -5.911], [-0.002, 4.36, -5.91], [-3.778, 2.181, -5.912], [-2.519, -0.002, -4.367], [-6.295, 2.181, -4.366], [-1.261, 2.181, -4.367], [-7.555, -0.002, -4.369], [-5.037, 4.359, -4.366], [-3.778, 2.179, -4.368], [-3.778, 0.727, -3.853], [-5.035, 2.907, -3.853], [-1.26, 0.727, -3.854], [-2.52, 2.906, -3.853], [-6.296, 0.726, -3.854], [-7.555, 2.907, -3.853], [-3.777, 0.727, -2.313], [-5.036, 2.907, -2.313], [-1.259, 0.727, -2.313], [-2.518, 2.907, -2.313], [-6.294, 0.727, -2.313], [-7.553, 2.907, -2.313], [-2.518, 1.454, -1.799], [-3.777, 3.634, -1.799], [0.0, 1.454, -1.799], [-1.259, 3.634, -1.799], [-5.036, 1.454, -1.799], [-6.294, 3.634, -1.799], [-2.518, 1.454, -0.257], [-3.777, 3.634, -0.257], [0.0, 1.454, -0.257], [-1.259, 3.634, -0.257], [-5.036, 1.454, -0.257], [-6.294, 3.634, -0.257], [-1.259, 2.18, 0.257], [-2.518, 4.361, 0.257], [-6.294, 2.18, 0.257], [0.0, 4.361, 0.257], [-3.777, 2.18, 0.257], [-5.036, 4.361, 0.257], [-1.259, 2.18, 1.799], [-2.518, 4.361, 1.799], [-6.294, 2.18, 1.799], [0.0, 4.361, 1.799], [-3.777, 2.18, 1.799], [-5.036, 4.361, 1.799], [0.0, 2.907, 2.313], [-1.259, 0.727, 2.313], [-5.036, 2.907, 2.313], [-6.294, 0.727, 2.313], [-2.518, 2.907, 2.313], [-3.777, 0.727, 2.313], [0.001, 2.909, 3.851], [-1.259, 0.729, 3.853], [-5.037, 2.905, 3.85], [-6.297, 0.73, 3.852], [-2.517, 2.908, 3.854], [-3.776, 0.727, 3.854], [-0.001, 1.458, 4.366], [-6.293, 3.636, 4.364], [-2.517, 1.455, 4.367], [-1.258, 3.636, 4.367], [-3.78, 3.633, 4.365], [-5.037, 1.454, 4.365], [-7.554, 1.457, 5.908], [-1.258, 3.637, 5.91], [-3.778, 3.636, 5.908], [-6.293, 3.637, 5.907], [-2.518, 1.458, 5.909], [-5.035, 1.457, 5.908], [-7.551, 4.364, 6.42], [-2.52, 0.003, 6.416], [-1.259, 2.185, 6.421], [-3.777, 2.184, 6.423], [-6.295, 2.184, 6.419], [-5.036, 0.004, 6.422], [-2.516, 0.006, 7.964], [-3.779, 2.184, 7.97], [-5.037, 0.002, 7.969], [-7.553, 0.006, 7.966], [-1.258, 2.186, 7.97], [-6.294, 2.185, 7.967], [-2.519, 2.913, 8.46], [-1.258, 0.732, 8.463], [-7.55, 2.914, 8.458], [-3.777, 0.729, 8.462], [-5.037, 2.91, 8.463], [-6.295, 0.733, 8.458], [-1.257, 0.751, 9.842], [-7.548, 2.909, 9.838], [-5.035, 2.912, 9.841], [-2.517, 2.909, 9.842], [-6.286, 0.742, 9.839], [-3.785, 0.737, 9.846], [-6.921, 3.99, 12.711], [-3.144, 3.989, 12.713], [-1.256, 1.809, 13.205], [-5.033, 1.809, 13.204], [-6.921, 1.809, 15.042], [-3.145, 1.809, 15.041], [-1.257, 3.99, 15.618], [-5.033, 3.99, 15.618], [-3.145, 1.81, 18.02], [-6.922, 1.81, 18.02], [-5.033, 3.99, 18.627], [-1.257, 3.99, 18.628], [-3.145, 3.99, 20.412], [-6.922, 3.99, 20.413], [-5.033, 1.81, 21.019], [-1.257, 1.81, 21.019]]}}, {"contact_face": "(021)", "contact_strains_percent": [1.7, -5.5], "area_angstrom2": 27.4, "formula": "C90F10Ge8Y10", "electron_barrier_eV": 1.6, "hole_barrier_eV": 3.69, "interface_energy_J_per_m2": -7.04, "k_mesh": [6, 4, 1], "largest_force_eV_per_angstrom": 0.212, "relaxation_settled": false, "thickest_mixed_layer_angstrom": 0.0, "contact_atoms": 18, "contact_atoms_over_3.6_angstrom_from_the_semiconductors": 16, "structure_from_the_learned_potential": {"lattice_angstrom": [[0.0, 4.361, 0.0], [-6.294, -2.18, 0.0], [0.979, 1.868, 36.858]], "species": ["Y", "Ge", "Ge", "Y", "Y", "F", "F", "F", "F", "F", "C", "C", "C", "C", "C", "C", "C", "C", "C", "C", "C", "C", "C", "C", "C", "C", "C", "C", "C", "C", "C", "C", "C", "C", "C", "C", "C", "C", "C", "C", "C", "C", "C", "C", "C", "C", "C", "C", "C", "C", "C", "C", "C", "C", "C", "C", "C", "C", "C", "C", "C", "C", "C", "C", "C", "C", "C", "C", "C", "C", "C", "C", "C", "C", "C", "C", "C", "C", "C", "C", "C", "C", "C", "C", "C", "C", "C", "C", "C", "C", "C", "C", "C", "C", "C", "C", "C", "C", "C", "C", "F", "F", "F", "F", "F", "Y", "Y", "Ge", "Ge", "Y", "Y", "Ge", "Ge", "Y", "Y", "Ge", "Ge", "Y"], "cartesian_positions_angstrom": [[-2.546, -0.211, -15.088], [-1.082, 1.972, -13.73], [-4.8, -0.216, -13.144], [-3.314, 1.957, -11.991], [-0.377, 4.153, -11.95], [-2.497, 2.926, -9.878], [-5.028, -1.467, -9.88], [-1.275, 0.75, -9.873], [-6.289, 0.702, -9.875], [-3.776, 0.712, -9.871], [-5.036, -1.459, -8.453], [-3.775, 0.726, -8.448], [-6.292, 0.723, -8.447], [-2.519, 2.905, -8.443], [-1.258, 0.724, -8.44], [-2.517, 1.45, -7.979], [-3.778, -0.728, -7.981], [-6.294, -0.732, -7.977], [-1.258, 3.63, -7.979], [-5.033, 1.452, -7.977], [-5.035, 1.452, -6.418], [0.001, 1.448, -6.417], [-2.515, 1.451, -6.418], [-1.26, 3.631, -6.417], [-3.777, -0.729, -6.419], [-5.036, -0.002, -5.906], [-3.774, 2.178, -5.906], [-2.517, -0.003, -5.908], [-1.256, 2.177, -5.907], [-0.001, 4.356, -5.908], [-1.258, 2.18, -4.365], [-2.52, 0.0, -4.366], [-0.001, 0.001, -4.365], [-3.774, 2.181, -4.364], [-5.033, -0.002, -4.364], [-5.034, -1.456, -3.856], [-2.516, 2.907, -3.852], [-3.778, 0.729, -3.852], [0.002, 2.907, -3.856], [-1.26, 0.726, -3.853], [-5.036, -1.454, -2.313], [-2.518, 2.907, -2.313], [-3.777, 0.727, -2.313], [0.0, 2.907, -2.313], [-1.259, 0.727, -2.313], [-3.777, -0.727, -1.799], [-1.259, 3.634, -1.799], [-2.518, 1.454, -1.799], [-5.036, 1.454, -1.799], [0.0, 1.454, -1.799], [-3.777, -0.727, -0.257], [-1.259, 3.634, -0.257], [-2.518, 1.454, -0.257], [-5.036, 1.454, -0.257], [0.0, 1.454, -0.257], [-2.518, 0.0, 0.257], [0.0, 4.361, 0.257], [-1.259, 2.18, 0.257], [-3.777, 2.18, 0.257], [-5.036, 0.0, 0.257], [-2.518, 0.0, 1.799], [0.0, 4.361, 1.799], [-1.259, 2.18, 1.799], [-3.777, 2.18, 1.799], [-5.036, 0.0, 1.799], [-1.259, 0.727, 2.313], [-5.036, -1.454, 2.313], [0.0, 2.907, 2.313], [-2.518, 2.907, 2.313], [-3.777, 0.727, 2.313], [-1.251, 0.732, 3.855], [-5.031, -1.459, 3.854], [-0.001, 2.909, 3.853], [-2.518, 2.907, 3.852], [-3.774, 0.728, 3.856], [-3.777, -0.727, 4.364], [-1.26, 3.636, 4.36], [-5.035, 1.45, 4.363], [0.009, 1.456, 4.363], [-2.514, 1.454, 4.362], [-5.036, 1.456, 5.905], [0.01, 1.457, 5.905], [-1.259, 3.637, 5.902], [-3.772, -0.729, 5.906], [-2.51, 1.454, 5.905], [-2.515, 0.0, 6.416], [-5.026, 0.003, 6.416], [-3.773, 2.176, 6.412], [-6.296, 2.183, 6.414], [-1.25, 2.184, 6.413], [-3.776, 2.181, 7.973], [-2.514, 0.001, 7.975], [-5.036, 0.003, 7.975], [0.006, 4.363, 7.974], [-1.252, 2.183, 7.976], [-3.775, 0.727, 8.438], [-2.515, 2.906, 8.436], [-5.031, -1.45, 8.444], [-1.255, 0.728, 8.445], [-6.29, 0.734, 8.447], [-2.528, 2.888, 9.87], [-5.032, -1.427, 9.87], [-3.754, 0.71, 9.874], [-1.247, 0.742, 9.868], [-6.29, 0.737, 9.872], [-4.693, 1.653, 11.95], [-1.752, -0.509, 11.992], [-0.259, 1.664, 13.133], [-3.982, -0.525, 13.729], [-2.513, 1.657, 15.078], [-5.904, 1.658, 15.214], [-4.389, -0.523, 16.541], [-1.879, -0.523, 17.054], [-0.342, 1.657, 18.382], [-3.738, 1.655, 18.466], [-2.202, -0.524, 19.797], [-5.983, 1.656, 20.305], [-4.474, -0.527, 21.638]]}, "structure_relaxed_in_r2scan": {"lattice_angstrom": [[0.0, 4.361, 0.0], [-6.294, -2.18, 0.0], [1.017, 1.564, 37.194]], "species": ["Y", "Ge", "Ge", "Y", "Y", "F", "F", "F", "F", "F", "C", "C", "C", "C", "C", "C", "C", "C", "C", "C", "C", "C", "C", "C", "C", "C", "C", "C", "C", "C", "C", "C", "C", "C", "C", "C", "C", "C", "C", "C", "C", "C", "C", "C", "C", "C", "C", "C", "C", "C", "C", "C", "C", "C", "C", "C", "C", "C", "C", "C", "C", "C", "C", "C", "C", "C", "C", "C", "C", "C", "C", "C", "C", "C", "C", "C", "C", "C", "C", "C", "C", "C", "C", "C", "C", "C", "C", "C", "C", "C", "C", "C", "C", "C", "C", "C", "C", "C", "C", "C", "F", "F", "F", "F", "F", "Y", "Y", "Ge", "Ge", "Y", "Y", "Ge", "Ge", "Y", "Y", "Ge", "Ge", "Y"], "cartesian_positions_angstrom": [[-2.458, -0.208, -15.278], [-0.918, 1.975, -13.833], [-4.751, -0.21, -13.248], [-3.034, 1.99, -11.809], [-0.167, 4.157, -12.011], [-2.352, 4.119, -11.69], [-5.015, -1.466, -9.881], [-1.249, 0.765, -9.847], [-6.306, 0.721, -9.866], [-3.778, 0.725, -9.853], [-5.022, -1.453, -8.451], [-3.768, 0.724, -8.441], [-6.305, 0.735, -8.448], [-2.521, 2.896, -8.541], [-1.264, 0.728, -8.436], [-2.518, 1.483, -7.984], [-3.744, -0.744, -7.999], [-6.29, -0.725, -7.978], [-1.293, 3.617, -7.997], [-5.036, 1.453, -7.975], [-5.037, 1.458, -6.415], [0.002, 1.456, -6.418], [-2.52, 1.458, -6.426], [-1.262, 3.639, -6.426], [-3.779, -0.721, -6.43], [-5.034, 0.003, -5.909], [-3.777, 2.187, -5.912], [-2.522, 0.008, -5.913], [-1.26, 2.183, -5.914], [-0.003, 4.363, -5.908], [-1.259, 2.182, -4.369], [-2.518, 0.001, -4.371], [0.001, -0.0, -4.366], [-3.776, 2.185, -4.368], [-5.036, 0.003, -4.367], [-5.036, -1.451, -3.853], [-2.516, 2.912, -3.854], [-3.776, 0.731, -3.855], [-0.0, 2.907, -3.853], [-1.258, 0.727, -3.856], [-5.036, -1.454, -2.313], [-2.518, 2.907, -2.313], [-3.777, 0.727, -2.313], [0.0, 2.907, -2.313], [-1.259, 0.727, -2.313], [-3.777, -0.727, -1.799], [-1.259, 3.634, -1.799], [-2.518, 1.454, -1.799], [-5.036, 1.454, -1.799], [0.0, 1.454, -1.799], [-3.777, -0.727, -0.257], [-1.259, 3.634, -0.257], [-2.518, 1.454, -0.257], [-5.036, 1.454, -0.257], [0.0, 1.454, -0.257], [-2.518, 0.0, 0.257], [0.0, 4.361, 0.257], [-1.259, 2.18, 0.257], [-3.777, 2.18, 0.257], [-5.036, 0.0, 0.257], [-2.518, 0.0, 1.799], [0.0, 4.361, 1.799], [-1.259, 2.18, 1.799], [-3.777, 2.18, 1.799], [-5.036, 0.0, 1.799], [-1.259, 0.727, 2.313], [-5.036, -1.454, 2.313], [0.0, 2.907, 2.313], [-2.518, 2.907, 2.313], [-3.777, 0.727, 2.313], [-1.263, 0.729, 3.854], [-5.042, -1.453, 3.854], [-0.003, 2.909, 3.853], [-2.523, 2.91, 3.855], [-3.779, 0.728, 3.855], [-3.783, -0.725, 4.368], [-1.261, 3.636, 4.367], [-5.038, 1.455, 4.367], [-0.006, 1.456, 4.368], [-2.521, 1.457, 4.368], [-5.032, 1.457, 5.911], [0.001, 1.46, 5.912], [-1.258, 3.638, 5.91], [-3.779, -0.721, 5.91], [-2.52, 1.456, 5.913], [-2.518, 0.002, 6.427], [-5.038, 0.004, 6.43], [-3.776, 2.19, 6.426], [-6.29, 2.183, 6.419], [-1.26, 2.185, 6.424], [-3.779, 2.157, 7.987], [-2.554, 0.026, 7.99], [-5.008, 0.016, 7.999], [0.005, 4.368, 7.977], [-1.26, 2.186, 7.986], [-3.788, 0.738, 8.542], [-2.531, 2.924, 8.438], [-5.023, -1.447, 8.45], [-1.266, 0.722, 8.449], [-6.282, 0.73, 8.445], [-2.541, 2.92, 9.849], [-5.024, -1.445, 9.873], [-2.533, 1.329, 11.718], [-1.238, 0.712, 9.837], [-6.287, 0.73, 9.895], [-4.68, 1.282, 11.775], [-1.791, -0.82, 12.064], [-0.087, 1.349, 13.221], [-3.986, -0.853, 13.808], [-2.405, 1.354, 15.256], [-5.802, 1.354, 15.254], [-4.292, -0.817, 16.68], [-1.753, -0.834, 17.174], [-0.229, 1.358, 18.516], [-3.62, 1.358, 18.65], [-2.094, -0.813, 20.0], [-5.854, 1.354, 20.487], [-4.331, -0.826, 21.885]]}}], "notes_on_the_results": {"notes": ["in cell 2 some or most of the terminating atoms have left the carbon, so the face is no longer as it's named", "the relaxation of cells 1 and 2 stopped before it had settled, so those values aren't a fully relaxed interface's", "at electron barriers under 0.36 eV the Fermi level is inside r²SCAN's own conduction band, whose electrons may hold the barrier up", "the search could add or remove atoms at the chemical potentials given, as if from a reservoir, and the interface energy includes what that gained; had the two crystals been their only source, with pure elements left over, the same cells would give −5.62 J/m², or less if those elements reacted in turn"]}, "run_times": ["structure search with the learned potential PET-MAD, 3 runs (118 to 192 atoms): 1,024 to 2,310 s each on 16 vCPUs (AMD EPYC).", "r²SCAN relaxation in our DFT code, 2 runs (118 to 144 atoms): 442 to 639 s each on 16 vCPUs (AMD EPYC).", "r²SCAN single point in our DFT code, 2 runs (118 to 144 atoms): 112 to 338 s each on 16 vCPUs (AMD EPYC)."]}